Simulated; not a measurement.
{"formula": "Co14NiPt", "space_group": "Amm2", "property": "magnetic ground state among collinear orders", "method": {"name": "r²SCAN", "program": "dft", "known_error": "On metals of V to Ni other than oxides and halides in our tests, it told rightly whether a magnet has a net moment or is an antiferromagnet in 82 of 96, made strong magnets' net moments 14% too large on average, and gave moments to 13 of 22 that have no magnetic order. Its competing phases and elements may have used any of our builds. Put on one zero, their energies agreed within 0.13 meV per atom in nine of ten, but about one magnetic run in fifty ended in another state."}, "notes": ["The moments are spins alone, and a site's is that within a sphere whose radius is about 0.4 of its atom's shortest bond.", "A label such as Co1 counts that element's sites, in the structure's order.", "The values with spin–orbit coupling rest on a further run, with no atom moved and the spins started along c. All the others leave it out.", "Moments that are too large can reverse the polarisation's sign, as they do in iron.", "r²SCAN puts the magnetic metals Cr, Fe and Co too low in energy beside many of their compounds, so one that has been made can seem unstable, most of all where that element is among its competing phases.", "In our tests r²SCAN made most magnetic metals' net moments too large, a few by over half. A weak moment can be several times too large, and even a large one may not be real."], "caution": "Some of these results are doubtful; see the notes after them.", "values": {"magnetic_order": "ferromagnetic", "kind_of_order_is_decided_in_this_method": true, "net_moment_μB_per_formula_unit": 26.11, "magnetisation_T": 1.73, "site_moments_μB": {"Co1": 1.91, "Co2": 1.91, "Co3": 1.93, "Co4": 1.94, "Co5": 1.9, "Co6": 1.92, "Co7": 1.95, "Ni": 0.77, "Pt": 0.39}, "spin_polarisation_at_fermi_level_percent": -69, "with_spin_orbit": {"sizes_of_spin_moments_μB": {"Co": 1.93, "Ni": 0.78, "Pt": 0.41}, "net_spin_moment_μB_per_formula_unit": 26.2}, "without_it_on_the_same_k_points": {"sizes_of_spin_moments_μB": {"Co": 1.94, "Ni": 0.79, "Pt": 0.41}, "net_spin_moment_μB_per_formula_unit": 26.23}, "list_of_orders": [{"order": "parallel spins", "energy_meV_per_magnetic_atom": 0}, {"order": "spins opposed in all of the Co3–Co5 pairs at 2.44 Å, none of the Co5–Co7 pairs at 2.44 Å, none of the Co1–Co7 pairs at 2.45 Å, none of the Co2–Co7 pairs at 2.46 Å and none of the Co1–Co4 pairs at 2.47 Å", "energy_meV_per_magnetic_atom": 119}, {"order": "spins opposed in none of the Co3–Co5 pairs at 2.44 Å, none of the Co5–Co7 pairs at 2.44 Å, none of the Co1–Co7 pairs at 2.45 Å, none of the Co2–Co7 pairs at 2.46 Å and all of the Co1–Co4 pairs at 2.47 Å", "energy_meV_per_magnetic_atom": 130}]}, "structure": {"cell": {"a": 8.101, "b": 4.985, "c": 8.716}, "sites": [["Co", "2a", 0, 0, 0.0021], ["Co", "2a", 0, 0, 0.5], ["Co", "4c", 0.2427, 0, 0.6673], ["Co", "4c", 0.2498, 0, 0.1661], ["Co", "4d", 0, 0.2485, 0.2496], ["Co", "4e", 0.5, 0.2485, 0.7512], ["Co", "8f", 0.2443, 0.2455, 0.9139], ["Ni", "2b", 0.5, 0, 0.9997], ["Pt", "2b", 0.5, 0, 0.5003]], "relaxed_in": "r²SCAN", "starting_structure": "a calculated one from the Alexandria database"}, "ground_state": {"method": "r²SCAN", "program": "dft", "energy_above_hull_meV_per_atom": 37}, "notes_on_the_results": {"notes": ["By their coarse meshes of k-points, the list's energies can be several meV off.", "The polarisation is averaged over about 0.1 eV, and is negative since it favours the minority spin.", "This is the lowest state found from 53 collinear starts. The list's distances and energies, per Co or Ni atom, are from rougher runs with fewer k-points, on the structure relaxed from parallel spins. The list leaves out further states, from +168 up."]}}